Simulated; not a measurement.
{"formula": "ZrS2", "space_group": "P-3m1", "property": "point defect", "of": {"defect": "Ta on Zr's site"}, "method": {"name": "HSE06 supercell at one k-point, with the atoms relaxed from where r²SCAN+rVV10 left them after a search in PBEsol, and corrected for its size, with r²SCAN+rVV10's changes of energy in a larger supercell of 108 atoms", "program": "VASP 6.6.1, with our DFT code for the band gap and the permittivities, and pydefect 0.10.1 for the correction", "known_error": "Twenty donors' levels were 0.13 eV from measured ones on average, but the eight deeper than 0.1 eV were 0.3 off and the worst 1.2; those tests had no larger supercell and no relaxation in the hybrid."}, "notes": ["Charges from +1 to −1 were calculated, in a supercell of 54 atoms whose images lie 11.0 Å apart. There, at one mean-value k-point, away from Γ, VASP relaxed seven defect structures with PBEsol, and then, with r²SCAN+rVV10, the best at each charge that the defect held. A relaxation stops, often at its first step in the second functional, once it is predicted to gain under 4 meV more in the first or 8 meV in the second, and that gain is counted. One that runs out of steps may have up to 50 meV left. The size correction (after Kumagai and Oba) uses a static permittivity of 6 to 43 by axis.", "Where Ta has a partly filled d or f shell, its levels are less sure, since its starting structures and spins are r²SCAN's, and a hybrid too can misplace such a shell.", "Only the nearest neighbours are listed, so longer bonds may be left out.", "The remaining notes are on the crystal's structure and ground state.", "The gap in r²SCAN+rVV10 is typically 20 to 30% too narrow, by our tests."], "caution": "Some of these results are doubtful; see the notes after them.", "values": {"host_band_gap_eV": 1.71, "stable_charges": [1, 0], "transition_levels": [{"charges": "+1/0", "above_valence_band_eV": 1.41, "below_conduction_band_eV": 0.31}], "capture_of_a_carrier": {"charge_before": 0, "captures": "hole", "zero_phonon_line_eV": 1.41, "relaxation_energy_eV": 0.28, "mean_phonon_energy_meV": 38, "huang_rhys_factor": 7.4, "classical_barrier_to_nonradiative_capture_eV": 1.12, "emission_peak_if_radiative_eV": 1.12, "emission_width_at_300_K_eV": 0.31}}, "structure": {"cell": {"a": 3.674, "c": 5.862}, "sites": [["Zr", "1a", 0, 0, 0], ["S", "2d", "1/3", "2/3", 0.2461]], "relaxed_in": "r²SCAN+rVV10", "starting_structure": "a calculated one from the Materials Project"}, "ground_state": {"method": "r²SCAN+rVV10", "program": "our DFT code", "energy_above_hull_meV_per_atom": 0, "magnetic_order": "none"}, "notes_on_the_results": {"notes": ["VASP then relaxed the perfect cell and four of the defect's structures in HSE06, on the same lattice but without dispersion forces. The perfect cell's atoms moved by up to 0.02 Å, which gained 0.05 eV, and the defect's structures were given the same moves beforehand. The valence-band top is the perfect cell's highest level, moved by r²SCAN's step from its k-point to the true top. The gap of 1.71 eV is HSE06's by our DFT code on r²SCAN's structure, plus the 0.04 eV by which relaxing widened it at the cell's k-point.", "With r²SCAN+rVV10, VASP also relaxed the states that are stable or nearly so in a larger supercell, of 108 atoms whose images lie 14.0 Å apart, and corrected them likewise. That changed their energies by −0.08 eV at +1 and −0.01 eV at 0. HSE06 wasn't run in that cell, and its energies at those charges are given the same changes. A still larger cell might move a level by up to as much again, either way.", "As the Fermi level rises through the gap, the defect's charge goes from +1 to 0. (+1/0) lies 1.41 eV above the valence-band top and 0.31 eV below the conduction-band bottom. No negative state was found to be stable in the gap (though the crossing (0/−1) lies only 0.16 eV inside the conduction band).", "Counting from the valence-band top, the study from r²SCAN+rVV10's energies, in HSE06's gap of 1.67 eV on r²SCAN's structure, has (+1/0) at 1.38 eV.", "At a charge of +1, it has 6 S at 2.46 Å, where Zr had 6 S at 2.56 Å. At a charge of 0, with one unpaired electron and 58% of the atoms' spin on one Ta, it has 6 S at 2.47 to 2.50 Å, where Zr had 6 S at 2.56 Å.", "The defect's own relaxation in HSE06 gained 0.02 eV at +1, 0.01 eV at 0 and 0.01 eV at −1.", "At a charge of 0 the defect can capture a hole from the valence-band top, which frees 1.41 eV. The atoms then move, by 1.0 amu^½ Å in mass-weighted distance, and give 0.28 eV to phonons, so the emission peaks at 1.12 eV. Of that relaxation, 0.18 eV is the correction for the cell's size, mostly for the ions' polarisation beyond it. The motion and its forces are only those within the cell. By the forces that set off that motion, the phonons' mean energy is 38 meV, and so the Huang–Rhys factor is 7.4. That makes the band 0.25 eV wide at half its height in the cold, and 0.31 eV at 300 K. The two states' parabolas cross 1.1 eV up, which is the classical barrier to capture without light. Any error in HSE06's gap passes into these energies. Stiff modes rule the phonons' mean energy, so the Huang–Rhys factor is a lower bound. In our one test, HSE06 put the emission of C in GaN 0.6 eV too low."]}, "run_times": {"this_property": ["Our DFT code, r²SCAN single point, 2 runs (3 atoms): 5 s (144 k-points) and 6 s (700 k-points) on 4 vCPUs (AMD EPYC).", "Our DFT code, r²SCAN single point with band energies, 3 runs (3 atoms): from 3 s (144 k-points, bands at 41 k-points) to 6 s (144 k-points, bands at 127 k-points) on 4 vCPUs (AMD EPYC), summing to 13 s.", "Our DFT code, HSE06 single point with band energies (3 atoms, 288 k-points, bands at 3 k-points): 21 s on 16 vCPUs (AMD EPYC).", "Our DFT code, r²SCAN DFPT Γ-point phonons, permittivity and Born charges with their ground state (3 atoms, 288 k-points, 288-point k-mesh for the density and further k-points of its own for the field's response): 17 s on 4 vCPUs (AMD EPYC).", "pydefect, finite-size charge corrections, 18 runs: 2 to 4 s each on 4 vCPUs, summing to 42 s.", "Its runs, timed or not, include those on the perfect crystal, and the semilocal search for the defect's structures."]}}